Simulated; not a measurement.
{"formula": "K2MgI2Br2", "space_group": "C2/m", "property": "electric field gradients and quadrupole couplings", "method": {"name": "r²SCAN+rVV10", "program": "dft", "known_error": "In our tests on 74 crystals, 83 quadrupole couplings of various elements lay typically 10% from the measured ones, and within 25% four times in five, though small ones can be far off."}, "notes": ["The gradients are for atoms at rest. Vzz is the tensor's principal value of largest size. A coupling is the size of eQVzz/h, for the isotope's tabulated quadrupole moment Q (Stone, IAEA, INDC(NDS)-0833, 2021).", "Spin–orbit coupling is left out, which can move the gradients at and beside I. In our tests it moved some heavy elements' by next to nothing, and Bi's in Bi₂Se₃ by over half.", "The remaining notes are on the crystal's structure and ground state.", "The gap of a halide in r²SCAN+rVV10 is typically 25 to 35% too narrow, by our tests.", "With spin–orbit coupling a gap in r²SCAN+rVV10 is usually too narrow, so it needn't be nearer the real one than the gap without."], "caution": "Some of these results are doubtful; see the notes after them.", "structure": {"cell": {"a": 16.064, "b": 4.371, "c": 8.085, "beta": 119.98}, "sites": [["K", "4i", 0.1537, 0, 0.6143], ["Mg", "2a", 0, 0, 0], ["I", "4i", 0.4739, 0, 0.2281], ["Br", "4i", 0.1814, 0, 0.2362]], "relaxed_in": "r²SCAN+rVV10", "starting_structure": "a calculated one from the Alexandria database"}, "values": {"sites": {"K": {"Vzz_1e21_V_per_m2": -0.41, "asymmetry": 0.88, "isotope": "39K", "quadrupole_coupling_size_MHz": 0.601, "highest_NQR_line_MHz": 0.337}, "Mg": {"Vzz_1e21_V_per_m2": -1.96, "asymmetry": 0.08, "isotope": "25Mg", "quadrupole_coupling_size_MHz": 9.42, "highest_NQR_line_MHz": 2.82}, "I": {"Vzz_1e21_V_per_m2": -17.1, "asymmetry": 0.5, "isotope": "127I", "quadrupole_coupling_size_MHz": 285, "highest_NQR_line_MHz": 81.8}, "Br": {"Vzz_1e21_V_per_m2": 14.9, "asymmetry": 0.25, "Vzz_axis": "towards a neighbouring Mg", "isotope": "79Br", "quadrupole_coupling_size_MHz": 111, "highest_NQR_line_MHz": 56.0}}}, "ground_state": {"method": "r²SCAN+rVV10", "program": "dft", "energy_above_hull_meV_per_atom": 65, "magnetic_order": "none"}, "notes_on_the_results": {"notes": ["By Löwdin's projections, Br's p orbital along the axis of Vzz holds 1.86 electrons, and the two across it 1.95 each on average. These counts move charge from anions to cations, so they compare only between sites with like neighbours, and to about 0.03 electron. In our tests an imbalance of under 0.2 electron followed the gradient poorly.", "Where the asymmetry is near 1, Vzz's sign and axis say little."]}, "run_times": {"this_property": ["r²SCAN+rVV10 single point with electric field gradients (7 atoms, 200 k-points): 11 s on 4 vCPUs (AMD EPYC).", "r²SCAN+rVV10 single point (7 atoms, 200 k-points): 14 s on 4 vCPUs (AMD EPYC).", "Together these used 1.7 vCPU-minutes."]}}